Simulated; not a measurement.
{"formula": "Ga2Se3", "space_group": "Cc", "property": "an insulator's quasiparticle gap, with spin–orbit coupling", "method": {"name": "G₀W₀ with spin–orbit coupling, starting from the crystal as relaxed in r²SCAN", "program": "dft", "run_in": "G₀W₀ with spin–orbit coupling", "as_run": ["G₀W₀ from r²SCAN, by the DFT code, on the structure that r²SCAN relaxed in the DFT code, with the screening's full dependence on frequency and without phonons. Each band edge is then moved as spin–orbit coupling moves it in r²SCAN."], "by_quantity": ["band gap, least direct gap: G₀W₀ from r²SCAN, plus r²SCAN's shift by spin–orbit coupling"], "in_general": "One step of many-body perturbation theory corrects the band edges, usually r²SCAN's. With elements beyond Ni, each then moves as spin–orbit coupling moves it in r²SCAN. Excitons and phonons are left out. On 23 heavy-atom crystals it missed measured gaps by 0.2 eV on average and 0.9 at worst, mostly too wide. Beyond those, CsF's was 0.8 too narrow. Copper's filled d levels make gaps about 1 eV too narrow, probably partly because our basis is incomplete. The DFT code calculates the quasiparticle levels, and r²SCAN's with and without the coupling. Our own scripts extrapolate the first in plane waves and k-points, interpolate them onto the crystal's denser bands, and add the coupling's effect.", "caveats": ["No parameter was fitted to measurement, but r²SCAN is G₀W₀'s usual start here because it came nearest to measured gaps in tests, which may have included this crystal."]}, "notes": ["G₀W₀ from r²SCAN, by the DFT code, on the structure that r²SCAN relaxed in the DFT code, with the screening's full dependence on frequency and without phonons. Each band edge is then moved as spin–orbit coupling moves it in r²SCAN."], "structure": {"cell": {"a": 6.727, "b": 11.829, "c": 6.696, "beta": 108.6}, "sites": [["Ga", "4a", 0, 0.085, 0], ["Ga", "4a", 0.032, 0.2514, 0.5036], ["Se", "4a", 0.1342, 0.4146, 0.3631], ["Se", "4a", 0.145, 0.2565, 0.8898], ["Se", "4a", 0.1617, 0.0782, 0.3849]], "relaxed_in": "r²SCAN", "starting_structure": "a measured one from the Crystallography Open Database"}, "values": {"band_gap_by_G₀W₀_plus_r²SCAN's_shift_by_spin–orbit_coupling_in_eV": 2.41, "least_direct_gap_by_G₀W₀_plus_r²SCAN's_shift_by_spin–orbit_coupling_in_eV": 2.41, "excess_of_the_least_direct_gap_over_the_band_gap_by_G₀W₀_plus_r²SCAN's_shift_by_spin–orbit_coupling_in_eV": 0}, "notes_on_the_results": {"notes": ["Band gap in G₀W₀, with spin–orbit coupling: 2.41 eV, direct, at Γ. Without the coupling the band gap is 2.45 eV. The steps and the error that follow are of that gap.", "In r²SCAN, G₀W₀'s two edge states lie 1.63 eV apart. With bare exact exchange in place of r²SCAN's exchange and correlation they would lie 7.7 eV apart, so screening takes back 5.3 eV. The quasiparticles' weights Z are 0.76 at the top and 0.79 at the bottom.", "Convergence: 24 k-points, with the screening and the empty bands cut off at 100 eV, give an unconverged 2.43 eV. Extrapolating the mesh, from 12 and 24 points, changes that by +0.05 eV. Extrapolating the basis, by runs with harder PAW files and cutoffs of up to 260 eV on a coarser mesh, and by a remainder that is fitted to higher cutoffs in small cells, changes it by −0.02 eV. The numerical error is about ±0.07 eV, mostly from the basis."], "on_the_method": {"caveats": ["The numerical error is about ±0.07 eV, mostly from the basis."], "uncertainty_of_the_calculation": {"band gap": "0.07 eV"}}}, "run_times": {"this_calculation": ["G₀W₀@r²SCAN quasiparticle energies with their ground state, 4 runs (10 atoms): from 10 s (4 k-points, 647 bands, 100 eV screening cutoff) to 47 s (4 k-points, 1,305 bands, 165 eV screening cutoff) on 4 vCPUs (AMD EPYC), summing to 2.1 min.", "G₀W₀@r²SCAN quasiparticle energies with their ground state, 2 runs (10 atoms): 23 s (24 k-points, 647 bands, 100 eV screening cutoff) and 31 s (4 k-points, 2,494 bands, 260 eV screening cutoff) on 16 vCPUs (AMD EPYC).", "r²SCAN single point with band energies, 2 runs (10 atoms, 36 k-points): 10 s (bands at 1 k-point) and 20 s (bands at 9 k-points) on 4 vCPUs.", "r²SCAN+SOC single point with band energies (10 atoms, 36 k-points, with a search for the band edges over many further k-points): 43 s on 16 vCPUs (Intel Xeon).", "Together these used 36 vCPU-minutes."]}}